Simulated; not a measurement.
{"formula": "HfNbSn", "space_group": "P4/nmm", "property": "plasma frequency and Fermi velocity", "method": {"name": "r²SCAN", "program": "The DFT code and BoltzTraP2 26.3.1", "known_error": "In our tests on 28 metals, its plasma frequencies missed the measured ones by 13% in the median and were mostly too high, most of all in the magnets Fe and FeSn, at 1.7 and 2.6 times the measured."}, "notes": ["BoltzTraP2 interpolated the bands from 165 irreducible k-points. The sums over the Fermi surface are at 300 K, without spin–orbit coupling. The plasma frequency is Drude's, unscreened. All electrons are taken to have one mean free path λ, which isn't calculated. Correlations that make electrons heavier are left out."], "caution": "The crystal's structure or ground state is in some doubt; see the notes after the results.", "structure": {"origin_choice": 2, "cell": {"a": 3.988, "c": 7.85}, "sites": [["Hf", "2c", 0.25, 0.25, 0.3624], ["Nb", "2a", 0.75, 0.25, 0], ["Sn", "2c", 0.25, 0.25, 0.733]], "relaxed_in": "r²SCAN", "starting_structure": "a guess, made by putting other elements into a structure that a learned potential had relaxed, and scaling its cell"}, "values": {"plasma_frequency_eV": 4.04, "rms_fermi_velocity_1e5_m_per_s": 5.51, "resistivity_times_mean_free_path_1e-16_ohm_m2": 18.3, "lowest_plasma_frequency_eV": 2.91, "highest_plasma_frequency_eV": 4.5, "resistivity_times_mean_free_path_along_best_axis_1e-16_ohm_m2": 15.8, "resistivity_times_mean_free_path_along_worst_axis_1e-16_ohm_m2": 26.4}, "ground_state": {"method": "r²SCAN", "program": "dft", "energy_above_hull_meV_per_atom": 14, "magnetic_order": "none"}, "notes_on_the_results": {"notes": ["The plasma frequency is 4.50 eV in the ab plane and 2.91 along c, with a root mean square of 4.04. On their own k-mesh, these sums have 0.43 states per eV and atom at the Fermi level.", "The resistivity times λ is 15.8 × 10⁻¹⁶ Ω m² in the ab plane and 26.4 along c, with a harmonic mean of 18.3.", "The remaining notes are on the crystal's structure and ground state.", "The crystal lies 14 meV per atom above another structure of this formula, one from Alexandria in space group I4/mmm."]}, "run_times": {"this_property": ["r²SCAN single point with band energies, 2 runs (6 atoms, 384 k-points): 17 s (bands at 72 k-points) and 21 s (bands at 165 k-points) on 4 vCPUs (Intel Xeon).", "r²SCAN single point with band energies (6 atoms, 384 k-points, bands at 320 k-points): 9 s on 16 vCPUs (AMD EPYC).", "BoltzTraP2, band interpolation and Boltzmann transport, 2 runs (6 atoms): 4 s (4 bands, 72 irreducible k-points) and 4 s (5 bands, 165 irreducible k-points) on 4 vCPUs (AMD EPYC).", "Together these used 5.5 vCPU-minutes."]}}